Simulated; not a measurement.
{"formula": "La3RuPt2Sn3", "space_group": "P-62m", "property": "Mössbauer parameters", "of": {"nucleus": "99Ru"}, "method": {"name": "r²SCAN", "program": "dft", "known_error": "In our tests its isomer shifts missed 11 measured ones by 0.06 mm/s on average, of a range of 1.9."}, "notes": ["The parameters are for atoms at rest. Velocities are for the γ ray of 89.4 keV. The coupling is eQVzz, for the excited level's tabulated quadrupole moment Q of +231 mb (Stone, IAEA, INDC(NDS)-0833, 2021).", "The isomer shift is against Ru metal, from the density at the nucleus by a straight line that is fitted to the measured shifts of 11 sites. Four of those are complex ions, which we calculated in salts of our own choice. We haven't compared this nucleus's calculated couplings with measured ones.", "Spin–orbit coupling is left out, which can move the gradients at and beside Pt and Sn. In our tests it moved some heavy elements' by next to nothing, and Bi's in Bi₂Se₃ by over half."], "values": {"sites": {"Ru": {"isomer_shift_mm_per_s": -0.47, "quadrupole_coupling_mm_per_s": -0.07, "Vzz_1e21_V_per_m2": -0.93, "asymmetry": 0, "Vzz_axis": "along c"}}}, "structure": {"cell": {"a": 7.612, "c": 4.235}, "sites": [["La", "3f", 0.4137, 0, 0], ["Ru", "1a", 0, 0, 0], ["Pt", "2d", "1/3", "2/3", 0.5], ["Sn", "3g", 0.7587, 0, 0.5]], "relaxed_in": "r²SCAN", "starting_structure": "a guess, made by putting other elements into another crystal's structure, and relaxing or resizing it with learned potentials"}, "ground_state": {"method": "r²SCAN", "program": "dft", "energy_above_hull_meV_per_atom": 0, "magnetic_order": "none"}, "notes_on_the_results": {"notes": ["By Löwdin's projections, Ru's d orbitals hold 7.53 electrons, and dxy + dx²−y² − (dxz + dyz)/2 − dz² is +0.12, with z along the axis of Vzz. These counts move charge from anions to cations, so they compare only between sites with like neighbours, and to about 0.03 electron. A positive imbalance makes Vzz more positive, but uneven p orbitals, which aren't counted, often outweigh it."]}, "run_times": {"this_property": ["r²SCAN single point with electric field gradients (9 atoms, 2,299 k-points): 26 s on 16 vCPUs (AMD EPYC).", "r²SCAN single point with electric field gradients (9 atoms, 1,215 k-points): 51 s on 4 vCPUs (AMD EPYC).", "r²SCAN single point (9 atoms, 588 k-points): 42 s on 4 vCPUs (AMD EPYC).", "Together these used 13 vCPU-minutes."]}}